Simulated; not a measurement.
{"formula": "La2CoNi3", "space_group": "R-3m", "property": "magnetic ordering temperature, exchange couplings and magnons", "method": {"name": "r²SCAN linear response, with a classical Monte Carlo", "program": "The DFT code and UppASD 6.0.2"}, "notes": ["The spins are turned slightly, with all the electrons free to relax, and the energy is mapped on E = −Σ J e·e over pairs of unit vectors, so a positive J favours parallel spins.", "The Curie–Weiss temperature is much rougher than an ordering temperature, and can have the wrong sign where couplings compete.", "A coupling's neighbours are the number of such pairs that an atom of its first site has, on average.", "The remaining notes are on the crystal's structure and ground state.", "r²SCAN puts the magnetic metals Cr, Fe and Co too low in energy beside many of their compounds, so one that has been made can seem unstable, most of all where that element is among its competing phases.", "r²SCAN can give a metal moments that are too large, or that the real one lacks, and can choose the wrong order."], "caution": "Some of these results are doubtful; see the notes after them.", "values": {"neel_temperature_K": 46, "mean_field_temperature_K": 77, "curie_weiss_temperature_K": -3.7, "model_keeps_the_order": true, "magnon_bandwidth_meV": 201, "fastest_magnon_speed_km_per_s": 65, "slowest_magnon_speed_km_per_s": 30, "mean_spins_with_what_they_induce_μB": {"Co": 1.04}, "chief_couplings": [{"pair": "Co–Co", "distance_Å": 5.16, "neighbours": 6, "spins": "67% opposed", "J_meV": -3.1}, {"pair": "Co–Co", "distance_Å": 5.19, "neighbours": 2, "spins": "opposed", "J_meV": -8.9}, {"pair": "Co–Co", "distance_Å": 5.19, "neighbours": 4, "spins": "parallel", "J_meV": 7.7}, {"pair": "Co–Co", "distance_Å": 7.32, "neighbours": 6, "spins": "opposed", "J_meV": -1.3}, {"pair": "Co–Co", "distance_Å": 8.95, "neighbours": 18, "spins": "44% opposed", "J_meV": {"from": 0.0, "to": 0.9}}, {"pair": "Co–Co", "distance_Å": 9.0, "neighbours": 4, "spins": "opposed", "J_meV": -0.8}, {"pair": "Co–Co", "distance_Å": 9.0, "neighbours": 2, "spins": "parallel", "J_meV": -0.2}, {"pair": "Co–Co", "distance_Å": 11.58, "neighbours": 4, "spins": "parallel", "J_meV": 0.6}, {"pair": "Co–Co", "distance_Å": 11.58, "neighbours": 8, "spins": "opposed", "J_meV": 0.1}, {"pair": "Co–Co", "distance_Å": 12.73, "neighbours": 2, "spins": "opposed", "J_meV": 0.8}]}, "structure": {"cell": {"a": 5.16, "c": 12.732}, "sites": [["La", "6c", 0, 0, 0.3756], ["Ni", "9d", 0.5, 0, 0.5], ["Co", "3a", 0, 0, 0]], "relaxed_in": "r²SCAN", "starting_structure": "a guess, made by putting other elements into a known structure and scaling its cell"}, "ground_state": {"method": "r²SCAN", "program": "dft", "energy_above_hull_meV_per_atom": 82, "magnetic_order": "antiferromagnetic"}, "notes_on_the_results": {"notes": ["The state that began with all its spins parallel has moments of quite other sizes, and lies 32 meV per spin above this order in r²SCAN, which is far more than in the model. So its spins don't follow the model, and none of these values can be relied on.", "In this calculation it is a metal. The moment on Ni (0.13 μB) counts as induced, and not as a spin. Induced moments are by Hirshfeld's partitioning.", "All of one atom's couplings add up to: Co +68.5 meV. In such a sum each counts as positive where it favours this order. The model fades them out between 12 and 24 Å, and each sum is of the faded ones, though the chief couplings are given whole. Pairs that the crystal's symmetry relates have different couplings in this order, which no Heisenberg model on a rigid lattice would give. One cause may be that the order strains the cell, so that the pairs' lengths differ from those listed by up to 0.14 Å. The couplings are therefore averaged for all but the magnons, and then add up to: Co +19.9 meV. In the model, parallel spins lie 10 meV per spin above this order, with the structure held.", "In the model this order is stable against every small turn, so no spiral, canting or other order lies lower.", "Moments this small change their size as they turn, which the model leaves out, so the temperatures may be wrong by a factor of two or more. Couplings that oppose this order cancel 52% of those that favour it. The Monte Carlo's figure is sensitive to errors in that share.", "The magnons are from linear spin-wave theory without anisotropy. The higher magnons would be broadened by the electrons' spin flips. The model holds these small moments at a fixed size, so its magnons may be far off.", "The response is on a k-mesh of 500 points, with a smearing of 0.1 eV.", "A metal's distant couplings converge slowly. In our test on 142 metals of up to 16 atoms, by the force theorem, a k-mesh 1.5 times as fine, with the couplings faded out by 36 Å, changed the mean-field temperature by a median 1%. It changed those stiffnesses and magnon speeds that we would give as values by a median 3%, and one in ten by over 14%, and it reversed the order's stability against small turns in 9 of the metals.", "The remaining notes are on the crystal's structure and ground state.", "In its magnetic order, a distortion strains the crystal by up to 1.4% and shifts atoms by up to 0.01 Å, which is averaged out in the structure that is given."]}, "run_times": {"this_property": ["r²SCAN single point (12 atoms, 72 k-points, spin-polarised, light settings): 21 s on 4 vCPUs (AMD EPYC).", "r²SCAN single point with exchange couplings (12 atoms, 500 k-points, spin-polarised): 6.8 min on 16 vCPUs (Intel Xeon).", "UppASD, classical Heisenberg Monte Carlo temperature scan with the model's ground state and spin waves (2 spins and 594 couplings per cell, supercells of some thousands of spins): 4.9 min on 2 vCPUs (AMD EPYC).", "Together these used 2.0 vCPU-hours."]}}